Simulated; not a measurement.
{"property": "capture of carriers at a defect's level", "host": "silicon", "formula": "Si", "space_group": "Fd-3m", "defect": "Pt on a site of Si", "symbol": "Pt_Si", "level": "(+1/0)", "series": ["Capture at the levels of Pt_Si in silicon", "Capture at the (+1/0) level of Pt_Si in silicon, alone and with a neighbouring defect", "Capture at the (+1/0) level of defects on a site of Si in silicon", "Capture at the (+1/0) level of Pt on a group-IV site, in several hosts"], "method": "Every value is calculated by DFT, and not measured, in our plane-wave PAW DFT code. Each is under its method's name: the screened hybrid HSE06; DD-r²SCAN, which is r²SCAN with a share of 1/ε∞ = 0.089 of unscreened exact exchange; the middle-range hybrid HISS; or plain r²SCAN, whose gap is too narrow. The cell has 216 sites, on r²SCAN's lattice, with a shifted 2×2×2 k-mesh and smooth cutoffs centred on 330 eV (HSE06 and HISS) and 570 eV (DD-r²SCAN and r²SCAN). Each charge's start came from a search of many sites, shapes and spins in r²SCAN and HSE06, on an earlier build. HSE06 relaxed those starts. To find two states that a downhill path joins, one charge's structure is then given the other charge and relaxed. Each method relaxed both states at those spins, and followed each along the line through the minima, with closed shells kept unpolarised. Lower electronic states were searched for at both minima's structures, and not at the other points. The points take a looser SCF tolerance than the default, which moved a test's energy by under 0.2 meV. Where the carrier leaves its orbital on the defect, the difference of the two curves is extended as a straight line. Levels have Kumagai and Oba's correction (Phys. Rev. B 89, 195205), and count from that method's own band edges. Cross-sections follow Alkauskas, Yan and Van de Walle (Phys. Rev. B 90, 075202), on each method's anharmonic curves. All take HSE06's electron–phonon coupling with the bands within 26 meV of the edge, uncorrected for the cell's charge, and a point charge's Sommerfeld factor at HSE06's harmonic mean mass. That analysis is by our own code. There is no spin–orbit coupling, dispersion term, vibrational entropy or narrowing of the gap by vibrations.", "lab_check": {"result": "This kind missed most of the marks that were set before it was compared with measurements. Only its levels passed. The figures are HSE06's, mostly for Si, Ge and GaN, and no gate oxide or silicon nitride was checked.", "levels": "Passed in HSE06 and DD-r²SCAN, and missed in the other two. 55 of 57 were found, and missed by 0.13 eV on average (10% of the gap), and by up to 0.67. DD-r²SCAN's missed by 0.13, HISS's by 0.18 and r²SCAN's by 0.28. Differences within a host missed by 0.14 eV, which is 90% of their mean size, though those over 0.2 eV had the right sign in 93% of pairs. The only three in oxides (Ga₂O₃ and ZnO) were all about 0.4 eV too shallow (34 to 71% of their depth). HSE06's gaps of GaN and AlN are 8% too narrow, and the other hybrids' 5 to 16% too wide. Oxides' gaps may be further off.", "relaxation_energies": "Missed. 20 were too large by 0.17 eV on average (53% of the measured mean), as an offset and not a factor, and the other hybrids' were larger still. In GaN about 0.07 eV of that comes from how the measured ones are defined. Changes within a host were good to 28%, and those over 0.1 eV had the right sign in 96% of pairs. Ten phonon energies were 37% too low, largely as they leave out the ions beyond the cell.", "light": "Missed. All 16 energies were too low, by 0.45 eV on average (17%; DD-r²SCAN's missed by 12% and HISS's by 11%) and by up to 1.3 in ZnO, though changes over 0.2 eV within a host all had the right sign. Ten widths in GaN were within 11% on average, but their order was unreliable.", "cross_sections": "Missed badly. 30 of 44 got a value. The 16 that release under three times their relaxation energy were off by a median factor of 10, and by up to 10⁵. The other 14 were off by a median factor of about 6,000, and by up to 10¹⁰ or more, nearly all too low, as were all 7 at attractive centres.", "barriers": "Missed. The cross-sections' own had a value for only 11, which missed by 0.02 eV on average, or as much as their size. Of the 16 classical barriers on the curves, 8 were under 0.1 eV, and the rest were 0.12 to 2.3 eV. So a high barrier or a small cross-section here doesn't show that the real capture is slow."}, "known_error": "A random sample, of 69 levels of 25 defects, was repeated in HSE06 in a cell about twice as large, at one k-point. In gaps over 2 eV the levels moved by 0.3% of the gap on average, the relaxation energies by 1.5% of their mean and the barriers by 5% of theirs. In narrower gaps those were 1.3%, 7% and 27%, the last mostly in a few cases. Cross-sections typically moved under twofold, but at worst by over 10⁵ (in Ge). By the later, fuller set of those repeats, about one in nine distances between the minima, and one in seven Huang–Rhys factors, moved by 10% or more. Searching 26 crossings in all coordinates changed their barriers by about 20% of their mean, and lowered 5 by over 0.1 eV. In a small cell, VASP's HSE06 repeated 172 sums of the two relaxation energies to 0.3% of their mean in the wider gaps, and to 0.5% in the narrower. In one more it ended in another electronic state, and was 55% higher. A barrier that rests on an extended curve is rough. Searching 61 defects again, with three times the random moves, found a lower state at 7 of their 183 stable charges (4%).", "definitions": "Q is the mass-weighted distance along the straight line from the higher charge's minimum (x = 0) to the lower's (x = 1). A charge's relaxation energy is its energy at the other's structure above its own minimum. Its phonon energy is from the cell's curvature along Q about that minimum, and its Huang–Rhys factor counts the phonons in its relaxation. A barrier on the curves is the least classical energy at which the two states meet, with the carrier at its band's edge. Tunnelling or a crossing off the line can make a real activation energy far lower, and a repulsive centre's field adds to it. Marcus's is (released − λ)²/4λ, for the mean relaxation energy λ, where the two are within twofold. A capture is inverted if it releases more than the final charge's relaxation energy. Light's energies are vertical ones, between the level and that band's edge. They're given where they lie in the gap and both charges keep the carrier on the defect, and don't show that it glows. A width is at half height, for a Gaussian. It takes one vibration along the line for all those in the cell, and so is narrower than they would give wherever soft and stiff ones both take part. A cross-section is for direct capture by many phonons alone, into one final structure, and is the coefficient over √(3kT/m), with the density-of-states mass. It leaves out capture through excited or hydrogen-like states, other vibrations, Auger capture and light, so a real one can be far larger. The carrier is taken to be in its band, though many oxides trap holes by themselves. A host's atom between the sites, with an empty site beside it, has sometimes just swung aside by about 1 Å, with its bonds whole. A small v is a vacancy.", "notes_with_values_in_HSE06_unless_they_name_another_method": ["Some of these results are doubtful; see the notes after them."], "band_gap_eV": {"HSE06": 1.14, "DD-r²SCAN": 1.15, "HISS": 1.42, "r²SCAN": 0.77}, "level_above_valence_band_eV": {"HSE06": 0.33, "DD-r²SCAN": 0.36, "HISS": 0.45, "r²SCAN": 0.21}, "distance_between_the_minima_u½Å": {"HSE06": 2.43, "DD-r²SCAN": 2.32, "HISS": 2.3, "r²SCAN": 2.95}, "longest_move_of_an_atom_Å": {"HSE06": 0.15, "DD-r²SCAN": 0.14, "HISS": 0.14, "r²SCAN": 0.17}, "states": [{"charge": 1, "net_spin_μB": 1, "structure_in_HSE06": "One Pt lies on a 4-fold site of Si, with 4 Si at 2.36 Å.", "relaxation_energy_eV": {"HSE06": 0.15, "DD-r²SCAN": 0.14, "HISS": 0.18, "r²SCAN": 0.1}, "phonon_energy_meV": {"HSE06": 12, "DD-r²SCAN": 13, "HISS": 14, "r²SCAN": 12}, "Huang_Rhys_factor": {"HSE06": 12.0, "DD-r²SCAN": 11.0, "HISS": 13.0, "r²SCAN": 8.2}}, {"charge": 0, "net_spin_μB": 0, "structure_in_HSE06": "One Pt lies on a 4-fold site of Si, with 4 Si at 2.34 to 2.35 Å.", "relaxation_energy_eV": {"HSE06": 0.18, "DD-r²SCAN": 0.17, "HISS": 0.19, "r²SCAN": 0.15}, "phonon_energy_meV": {"HSE06": 19, "DD-r²SCAN": 19, "HISS": 20, "r²SCAN": 16}, "Huang_Rhys_factor": {"HSE06": 9.5, "DD-r²SCAN": 8.8, "HISS": 9.5, "r²SCAN": 9.8}}], "electron_capture": {"reaction": "Pt_Si(+1) + e⁻ → Pt_Si(0)", "centre": "attractive", "energy_released_eV": {"HSE06": 0.81, "DD-r²SCAN": 0.79, "HISS": 0.97, "r²SCAN": 0.56}, "barrier_on_the_curves_eV": {"HSE06": "not found, as the level stops moving", "DD-r²SCAN": "not found, as the level stops moving", "HISS": "not found, as the level stops moving", "r²SCAN": "not found, as the level stops moving"}, "Marcus's_barrier_eV": {"HSE06": 0.65, "DD-r²SCAN": 0.65, "HISS": 0.84, "r²SCAN": 0.37}, "emitted_light_eV": {"HSE06": 0.63, "DD-r²SCAN": 0.62, "HISS": 0.78, "r²SCAN": 0.41}, "absorbed_light_that_frees_the_carrier_eV": {"HSE06": 0.96, "DD-r²SCAN": 0.93, "HISS": 1.15, "r²SCAN": 0.66}, "no_cross_section": "The curves give none."}, "hole_capture": {"reaction": "Pt_Si(0) + h⁺ → Pt_Si(+1)", "centre": "neutral", "energy_released_eV": {"HSE06": 0.33, "DD-r²SCAN": 0.36, "HISS": 0.45, "r²SCAN": 0.21}, "barrier_rests_on_an_extended_curve_in": "HSE06, DD-r²SCAN and r²SCAN", "barrier_on_the_curves_eV": {"HSE06": 0.07, "DD-r²SCAN": 0.11, "HISS": 0.15, "r²SCAN": 0.04}, "Marcus's_barrier_eV": {"HSE06": 0.04, "DD-r²SCAN": 0.07, "HISS": 0.1, "r²SCAN": 0.01}, "emitted_light_eV": {"HSE06": 0.18, "DD-r²SCAN": 0.22, "HISS": 0.27, "r²SCAN": 0.11}, "its_width_at_0_K_eV": {"HSE06": 0.11, "DD-r²SCAN": 0.11, "HISS": 0.13, "r²SCAN": 0.08}, "absorbed_light_that_frees_the_carrier_eV": {"HSE06": 0.51, "DD-r²SCAN": 0.53, "HISS": 0.64, "r²SCAN": 0.37}, "direct_multiphonon_cross_section_at_300_K_cm²": {"HSE06": 2.6e-15, "DD-r²SCAN": 1e-15, "HISS": 4.7e-16, "r²SCAN": 6.5e-15}, "its_range_among_the_hybrids_in_decades": 0.7, "in_HSE06": {"coupling_eV_per_u½Å": 0.038, "coupling_taken_at": "Pt_Si(0)", "Sommerfeld_factor_at_300_K": 1.0, "coefficient_at_300_K_cm³_per_s": 4.1e-08, "cross_section_cm²": {"150 K": 1.1e-15, "450 K": 3.7e-15}, "its_activation_energy_near_300_K_eV": 0.03}}, "agreement_between_methods": {"the_level_lies": {"in the gap's lower half": "HSE06, DD-r²SCAN, HISS and r²SCAN"}, "the_electron's_capture_is": {"inverted": "HSE06, DD-r²SCAN, HISS and r²SCAN"}, "the_hole's_capture_is": {"inverted": "HSE06, DD-r²SCAN, HISS and r²SCAN"}, "range_of_λ_among_the_hybrids_as_percent_of_its_mean": 18}, "atoms_in_HSE06": {"orbital_that_takes_the_carrier": "By Löwdin's projections at x = 0.5 and one k-point, which can make like atoms differ, it has 18% on Si4 (mostly p), 15% on Si1 (mostly p) and 13% on Pt1 (mostly d), and 9% on the half of the atoms that is furthest from the defect.", "bonds_and_near_distances_that_change_most_Å_from_+1_to_0": ["Si5–Si4 2.376 → 2.419", "Si1–Si6 2.376 → 2.419", "Si2–Si10 2.370 → 2.408", "Si3–Si9 2.370 → 2.408", "Si4–Si8 2.375 → 2.343", "Si7–Si1 2.376 → 2.344"], "columns": "atom | place at x = 0, in Å from the defect's middle | move to x = 1, in Å | moments at x = 0 and 1, in μB", "nearest_atoms": ["Pt1 | 0.00 0.00 0.00 | 0.00 0.00 -0.01 | 0.21 0.00", "Si1 | 1.44 1.44 -1.20 | 0.10 -0.10 0.05 | 0.13 0.00", "Si2 | -1.32 1.32 1.44 | -0.09 -0.09 -0.05 | 0.03 0.00", "Si3 | 1.33 -1.32 1.44 | 0.09 0.09 -0.05 | 0.03 0.00", "Si4 | -1.44 -1.44 -1.20 | -0.10 0.10 0.05 | 0.13 0.00", "Si5 | 0.00 -2.72 -2.60 | -0.03 0.08 0.07 | 0.01 0.00", "Si6 | 0.00 2.72 -2.59 | 0.03 -0.08 0.07 | 0.01 0.00", "Si7 | 2.72 0.00 -2.59 | 0.06 0.00 -0.03 | 0.01 0.00", "Si8 | -2.72 0.00 -2.60 | -0.06 0.00 -0.03 | 0.01 0.00", "Si9 | -0.03 -2.71 2.81 | 0.04 0.07 -0.06 | 0.02 0.00", "Si10 | 0.03 2.71 2.81 | -0.04 -0.07 -0.06 | 0.02 0.00"]}, "curves_in_HSE06": {"columns": "x | Q in u½Å | the cell's energy in eV above its own minimum, of Pt_Si(+1) | of Pt_Si(0). Brackets mark a point that the curve leaves out, as one charge's electrons are changing their state there or before it, and a dash one that wasn't obtained.", "points": ["-3.26 | -7.94 | 2.598 | –", "-2.49 | -6.07 | 1.405 | –", "-1.79 | -4.35 | 0.642 | –", "-1.14 | -2.77 | 0.213 | (0.302)", "0.00 | 0.00 | 0.000 | (0.177)", "0.25 | 0.61 | 0.007 | 0.121", "0.50 | 1.22 | 0.030 | 0.058", "0.75 | 1.82 | 0.076 | 0.015", "1.00 | 2.43 | 0.147 | 0.000", "1.77 | 4.31 | (0.528) | 0.153", "2.52 | 6.13 | (1.085) | 0.602", "3.32 | 8.07 | – | 1.393", "4.18 | 10.16 | – | 2.585"]}, "repeats": {"HSE06_in_64_sites_at_one_k_point": {"note": "An atom ended 0.3 Å from its start.", "level_above_valence_band_eV": 0.13, "distance_u½Å": 2.09, "relaxation_energies_eV": [0.15, 0.16], "barriers_eV": {"electron": "1.1 to 2.1, by where the extension begins", "hole": 0.0}, "sum_of_that_cell's_own_two_relaxation_energies_at_those_structures_eV": {"HSE06 in our DFT code": 0.303, "HSE06 in VASP 6.6.1, at 600 eV": 0.305, "the RPA on HSE06's orbitals, in our DFT code, for which one k-point is rough, above all in a narrow gap": 0.111}}, "HSE06_in_512_sites_at_one_k_point": {"level_above_valence_band_eV": 0.33, "distance_u½Å": 3.3, "relaxation_energies_eV": [0.17, 0.18], "barriers_eV": {"electron": "not found, as the level stops moving", "hole": 0.06}, "cross_sections_at_300_K_cm²": {"hole": 3.8e-15}}, "electron's_barrier_in_HSE06_by_a_search_in_all_coordinates_eV": "It gave no result.", "hole's_barrier_in_HSE06_by_a_search_in_all_coordinates_eV": "0.07, by extrapolation"}, "host_crystal": {"primitive_cell_Å": ["0.0000 2.7221 -2.7221", "-2.7221 -2.7221 0.0000", "0.0000 2.7221 2.7221"], "supercell_matrix": [[-3, -6, -3], [-3, 0, 3], [-3, 0, -3]], "nearest_image_Å": 16.3, "means_over_directions_in_HSE06": {"optical_permittivity": 11.22, "static_permittivity": 11.2}, "masses_of_one_band_and_valley_in_HSE06": {"electron": {"density_of_states": 0.32, "harmonic_mean": 0.26}, "hole": {"density_of_states": 0.57, "harmonic_mean": 0.22}}}, "notes_on_the_results": {"notes_with_values_in_HSE06_unless_they_name_another_method": ["In the search for starts Pt_Si(0) had another spin within 0.1 eV, so its spin is undecided.", "In HSE06, DD-r²SCAN, HISS and r²SCAN the level stops moving along the line before it reaches the conduction band. An excited state, which an extended curve may follow, or other motions could still take it there, so this doesn't show that electrons are captured slowly.", "In HSE06, DD-r²SCAN and r²SCAN the carrier changes its orbital on the defect between the minima. The curves keep to one orbital, so barriers beyond that change are less sure.", "In HISS the curves leave out one or more points at or between the minima, from where the energy or slope breaks from their trend, so barriers beyond that are less sure."]}, "run_times": ["HSE06 relaxation and search for lower electronic states in our DFT code, 3 runs (216 atoms): 47 to 93 s each on one H200.", "HSE06 in our DFT code: both charges' relaxations, the points of both curves, and the searches for lower electronic states, 3 runs (64 to 512 atoms): 77 to 919 s each on one H200.", "HSE06 relaxation of the perfect supercell, and band edges in the primitive cell, in our DFT code (216 atoms): 14 s on one H100.", "HSE06 electron–phonon couplings with the band edges in our DFT code, 2 runs (216 to 512 atoms): 227 to 821 s each on one H200.", "DD-r²SCAN in our DFT code: both charges' relaxations, the points of both curves, and the searches for lower electronic states (216 atoms): 983 s on one H200.", "DD-r²SCAN relaxation of the perfect supercell, and band edges in the primitive cell, in our DFT code (216 atoms): 26 s on one H200.", "HISS in our DFT code: both charges' relaxations, the points of both curves, and the searches for lower electronic states (216 atoms): 326 s on one H200.", "HISS relaxation of the perfect supercell, and band edges in the primitive cell, in our DFT code (216 atoms): 37 s on one H200.", "r²SCAN in our DFT code: both charges' relaxations, the points of both curves, and the searches for lower electronic states (216 atoms): 2,545 s on 32 vCPUs (AMD EPYC).", "r²SCAN relaxation of the perfect supercell, and band edges in the primitive cell, in our DFT code (216 atoms): 57 s on 32 vCPUs (AMD EPYC).", "HSE06 relaxation of the perfect supercell, and band edges in the primitive cell, in our DFT code, 2 runs (64 to 512 atoms): 10 to 18 s each on one H200.", "HSE06 search for the two states' crossing in all coordinates, in our DFT code, 2 runs (216 atoms): 658 to 4,470 s each on one H200.", "two points in the RPA on HSE06's orbitals in our DFT code, in the small cell, 2 runs (64 atoms): 163 to 224 s each on one H200."]}